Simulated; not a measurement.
{"formula": "Zr4AuInC2", "space_group": "P-6m2", "property": "optical response and colour of a metal", "method": {"name": "r²SCAN", "program": "dft", "known_error": "In our tests on 21 metals, its reflectance near 633 nm missed the measured one by 4 percentage points in the median, but by 19 to 28 in copper, TiN and AuAl₂, and in an earlier test by 38 in VN."}, "notes": ["The spectrum is that of independent particles, without local fields or spin–orbit coupling. The free electrons' damping isn't calculated, but taken as 0.1 eV. The transitions between bands are smeared by 0.1 eV, and their lifetimes, which would smooth peaks and dips, are left out.", "A reflectance is a flat surface's at normal incidence, and the colour is that of its mirror reflection in daylight. They and ε are means over polarisations. The film is free-standing and has that mean ε, and the sunlight is AM1.5G. The sphere is far smaller than the wavelength, and a value for a range is a mean over photon energy. The dip is the lowest clear local minimum from 390 to 750 nm, and its place is only rough.", "These are the figures of the magnetic order that is given, and can change much with that order. The plasma energy and colour can be far off if the moments are false.", "The lowest plasmon is taken as the first energy at which ε₁ rises through zero with an ε₂ under 2, or under 5 if that zero is sharp. The strongest peak of energy loss can lie far higher. Over 8 eV ε₁ often grazes zero, so the plasmon can be many eV wide, and another zero could have counted. Its energy hasn't been tested against measurement."], "caution": "The crystal's structure or ground state is in some doubt; see the notes after the results.", "structure": {"cell": {"a": 3.35, "c": 14.584}, "sites": [["Zr", "2g", 0, 0, 0.3274], ["Zr", "2h", "1/3", "2/3", 0.1541], ["Au", "1a", 0, 0, 0], ["In", "1d", "1/3", "2/3", 0.5], ["C", "2i", "2/3", "1/3", 0.2426]], "relaxed_in": "r²SCAN", "starting_structure": "a calculated one from the Open Quantum Materials Database"}, "values": {"unscreened_plasma_energy_of_free_electrons_eV": 3.49, "least_unscreened_plasma_energy_over_polarisations_eV": 1.61, "polarisation_of_plasmon_and_onset": "across c", "lowest_plasmon_eV": 14.51, "interband_onset_eV": null, "reflectance_percent": {"450 nm": 44, "550 nm": 44, "633 nm": 47, "650 nm": 47}, "permittivity_at_633_nm": {"ε1": 2.9, "ε2": 16}, "dip_in_reflectance": {"wavelength_nm": 480, "reflectance_percent": 41}, "interband_ε2": {"0.5 eV": 47, "0.75 eV": 38, "1 eV": 33, "1.25 eV": 21, "1.5 eV": 20, "2 eV": 15, "3 eV": 14, "5 eV": 9.5}, "colour_CIELAB": {"L*": 72, "a*": 3, "b*": 1, "C*": 4}, "sunlight_absorbed_by_an_opaque_piece_percent": 48, "daylight_through_a_10_nm_film_percent": 32, "width_of_hyperbolic_range_eV": 0.0, "absorption_of_a_small_sphere_in_water_um2_per_um3": {"400 to 700 nm": 15, "700 to 1350 nm": 6.5}, "mean_interband_ε2_from_800_to_2500_nm": 30}, "ground_state": {"method": "r²SCAN", "program": "dft", "energy_above_hull_meV_per_atom": 51, "magnetic_order": "ferromagnetic", "kind_of_order_is_decided_in_this_method": false}, "notes_on_the_results": {"notes": ["The free electrons' plasma energy is 3.49 eV (4.1 across c and 1.6 along c). The plasmon is given for light polarised across c, where the crystal conducts best. That polarisation's ε₁ first rises through zero at 1.80 eV, but with an ε₂ of 15 that is too damped to count as a plasmon. The lowest zero that is sharp, or has little loss, is the plasmon at 14.51 eV.", "Up to 8 eV, the mean ε₂ of the transitions between bands has a local peak of 9.2 at 6.7 eV. For light polarised across c, the ε₂ of the transitions between bands is already over 1 at 0.3 eV, the lowest energy that is looked at, so no onset is given. A clear window, in which it stays under 1 just above the plasmon, is looked for only where the plasmon lies under 5 eV.", "At 633 nm, depending on the polarisation, it reflects 48% across c and 45% along c, a contrast of 4 points by the unrounded values.", "The absorption of a small sphere of it in water has no strong, clear peak between 0.5 and 5 eV, but rises to 46 μm² per μm³ by 5 eV. The sphere's plasmon needs ε₁ near −3.5 and a small ε₂.", "From 4.28 eV to 6.15 eV, ε₁ is negative for one polarisation and positive for another, and that is the widest of several such stretches. But to count as hyperbolic it has to be larger in size than ε₂ in both, and no such range is 0.05 eV wide. Within that stretch it comes nearest at 4.60 eV, where ε is −2.3 + 9.2i across c and 5.0 + 8.2i along c.", "The remaining notes are on the crystal's structure and ground state.", "The magnetic order is undecided, since the lowest states are too close to rank with confidence. DFT often gives a metal weak moments that the real one lacks, so this one's may not be real."]}, "run_times": {"this_property": ["r²SCAN single point with independent-particle optics (8 atoms, 900 k-points, 109 bands, k·p interpolation between the k-points, spin-polarised): 3.1 min on 4 vCPUs (Intel Xeon)."]}}